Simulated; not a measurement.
{"formula": "ZrCuGe", "space_group": "Pnma", "property": "surface energy and work function", "of": {"face": "(2 1 0)", "termination": "Ge, with Zr at 0.19 Å beneath it as cut"}, "method": {"name": "r²SCAN on a slab", "program": "dft", "known_error": "In our r²SCAN tests, work functions were 0.2 eV too low on average and up to 0.7 (37 faces of 16 crystals), and five elements' mean surface energies within 21% of measurement; compounds' are untested."}, "notes": ["The surface stress is rough: in our test on one face of a metal, it went from 0.8 to 1.9 N/m with the mesh and the thickness.", "The cut breaks 15.7 Zr–Cu (2.86 to 3.02 Å), 10.5 Cu–Ge (2.41 to 2.60 Å), 10.5 Zr–Ge (2.84 to 2.87 Å) and 7.9 Zr–Zr (3.37 to 3.53 Å) bonds per nm², for the two new faces together.", "The slab is bare and stoichiometric. A learned potential (PET-OMat) chose its cut and starting positions, from which r²SCAN relaxed it. A reconstruction may have been missed, and no other thickness was tried."], "structure": {"cell": {"a": 6.56, "b": 4, "c": 7.367}, "sites": [["Zr", "4c", 0.0086, 0.25, 0.1973], ["Cu", "4c", 0.1734, 0.25, 0.5783], ["Ge", "4c", 0.2784, 0.25, 0.9013]], "relaxed_in": "r²SCAN", "starting_structure": "a calculated one from the Materials Project", "slab": {"atoms": 60, "thickness_A": 12.7, "surface_cell": {"a": 7.37, "b": 10.35, "gamma": 90.0}}}, "values": {"surface_energy_J_per_m2": 1.59, "work_function_eV": 4.24, "tensile_surface_stress_averaged_over_directions_N_per_m": 2.3, "outer_atoms_move_out_from_slab_middle_A": {"Ge": 0.01}}, "ground_state": {"method": "r²SCAN", "program": "dft", "energy_above_hull_meV_per_atom": 5, "magnetic_order": "none"}, "notes_on_the_results": {"notes": ["The remaining notes are on the crystal's structure and ground state.", "The crystal lies 5 meV per atom above another structure of this formula, one built by analogy with a form of HfCuGe, in space group I4/mmm."]}, "run_times": {"this_property": ["The learned potential PET-OMat, first guess at the structure, which DFT may not use (12 atoms): 10 s on 4 vCPUs (AMD EPYC).", "The learned potential PET-OMat, screening and relaxations of candidate slabs, 3 runs (at most 112 atoms): from 46 s (1 face) to 3.7 min (13 faces) on 16 vCPUs, summing to 5.7 min.", "r²SCAN relaxation in a fixed cell (60 atoms, 20 k-points, cell with vacuum, 6 steps): 1.8 min on 16 vCPUs (AMD EPYC).", "r²SCAN single point (60 atoms, 48 k-points, cell with vacuum): 6 s on one H100 GPU.", "r²SCAN single point (12 atoms, 1,248 k-points): 70 s on 4 vCPUs (Intel Xeon 6975P-C).", "r²SCAN relaxation in a fixed cell, 2 runs (24 atoms, cell with vacuum, 5 steps): 24 s (60 k-points) and 39 s (50 k-points) on 16 vCPUs.", "r²SCAN single point, 4 runs: from 12 s (12 atoms, 1,134 k-points) to 70 s (24 atoms, 112 k-points, cell with vacuum) on 16 vCPUs, summing to 3.0 min.", "Together these used 3.1 vCPU-hours and 6 s of an H100.", "These runs were for 3 cuts of its faces together."]}}